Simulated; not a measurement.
{"formula": "YScMg4", "space_group": "F-43m", "property": "relaxed structure and formation energy", "method": {"name": "r²SCAN", "program": "dft", "known_error": "On alloys and other crystals with few anions or none in our tests, it missed measured formation enthalpies by 0.05 eV per atom and volumes by 1.5% on average. Its competing phases and elements may have used any of our builds. Put on one zero, their energies agreed within 0.13 meV per atom in nine of ten, but about one magnetic run in fifty ended in another state."}, "notes": ["A learned potential took the relaxation's first steps, and DFT finished it. No distortion of lower symmetry was looked for, except any that an order of spins or orbitals brings, so the crystal may be unstable against one.", "The hull is built from a list of measured and predicted phases of these elements, in the same method. Most of those were relaxed by a learned potential and then loosely by DFT, which in a few left the potential's cell as it was.", "In our tests the cohesive energies of 22 transition metals missed by 0.4 eV per atom on average, and a compound carries its elements' errors in proportion.", "The states at the Fermi level are averaged over about 0.1 eV.", "The formation energy is relative to hcp Y (ferromagnetic in r²SCAN, unlike the real metal; the moments lower that metal by about 40 meV per Y atom), hcp Sc (ferromagnetic in r²SCAN, unlike the real metal; the moments lower that metal by about 40 meV per Sc atom) and hcp Mg.", "Our list of phases has no other structure of this formula, so none was compared."], "caution": "Some of these results are doubtful; see the notes after them.", "values": {"formation_energy_eV_per_atom": -0.049, "energy_above_hull_meV_per_atom": 29, "cohesive_energy_eV_per_atom": 2.55, "band_gap_eV": 0.0, "states_at_fermi_level_per_eV_per_atom": 1.0, "unenhanced_sommerfeld_coefficient_mJ_per_K2_per_mol_of_atoms": 2.36, "density_g_per_cm3": 2.58, "volume_Å3_per_atom": 24.75, "magnetic_order": "ferromagnetic", "kind_of_order_is_decided_in_this_method": false, "net_moment_μB_per_formula_unit": 0.88, "dimensions_of_bonding": 3, "is_polar": false, "nearest_neighbours_Å": {"Mg–Mg": 2.97, "Sc–Mg": 3.48, "Y–Mg": 3.49}, "neighbours": {"Y": "12 Mg at 3.49 Å and 4 Sc at 3.64 Å", "Sc": "12 Mg at 3.48 Å and 4 Y at 3.64 Å", "Mg": "6 Mg (3 at 2.97 and 3 at 2.98 Å), 3 Sc at 3.48 Å and 3 Y at 3.49 Å [icosahedron]"}, "lowest_mixture_of_other_formulas": [{"formula": "YMg3", "space_group": "Fm-3m", "share_of_atoms": 0.667, "formation_energy_eV_per_atom": -0.097, "structure_is_from": "the Materials Project"}, {"formula": "ScMg", "space_group": "Pm-3m", "share_of_atoms": 0.333, "formation_energy_eV_per_atom": -0.039, "structure_is_from": "the Materials Project"}], "energy_above_that_mixture_meV_per_atom": 29}, "structure": {"cell": {"a": 8.406}, "sites": [["Y", "4a", 0, 0, 0], ["Sc", "4c", 0.25, 0.25, 0.25], ["Mg", "16e", 0.6248, 0.6248, 0.6248]], "relaxed_in": "r²SCAN", "before_relaxation": {"source": "a calculated one from the Alexandria database", "space_group": "F-43m", "cell": {"a": 8.402}, "sites": [["Y", "4a", 0, 0, 0], ["Sc", "4c", 0.25, 0.25, 0.25], ["Mg", "16e", 0.6248, 0.6248, 0.6248]]}}, "notes_on_the_results": {"notes": ["The magnetic order is undecided, since the lowest states are too close to rank with confidence. DFT often gives a metal weak moments that the real one lacks, so this one's may not be real."]}, "run_times": {"relaxation_and_ground_state": ["The learned potential PET-MAD, first guess at the structure, which DFT may not use (6 atoms): 13 s on 4 vCPUs (AMD EPYC).", "r²SCAN single point, 9 runs: from 6 s (6 atoms, 6×6×6 k-mesh, light settings) to 33 s (12 atoms, 108 k-points, spin-polarised, light settings) on 4 vCPUs (AMD EPYC), summing to 2.3 min.", "r²SCAN single point, 2 runs (12 atoms, 432 k-points, spin-polarised): 21 to 52 s each on 16 vCPUs (AMD EPYC).", "r²SCAN relaxation (6 atoms, 7×7×7 k-mesh, spin-polarised, 4 steps): 27 s on 4 vCPUs (AMD EPYC).", "r²SCAN relaxation (12 atoms, 432 k-points, spin-polarised, 4 steps): 82 s on 16 vCPUs (AMD EPYC).", "r²SCAN single point with band energies (6 atoms, 864 k-points, bands at 68 k-points, spin-polarised): 28 s on 4 vCPUs (AMD EPYC).", "Together these used 55 vCPU-minutes."]}}